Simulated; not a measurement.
{"formula": "Mg3ZnO4", "space_group": "Pmmm", "property": "point defect", "of": {"defect": "F on O's site", "site": ["O", "2s", 0.5, 0, 0.2447]}, "method": {"name": "HSE06 supercell at one k-point, with the atoms held where r²SCAN left them after a search in PBEsol, and corrected for its size", "program": "VASP 6.6.1, with our DFT code for the band gap and the permittivities, and pydefect 0.10.1 for the correction"}, "notes": ["Only the nearest neighbours are listed, so longer bonds may be left out.", "The remaining notes are on the crystal's structure and ground state.", "The gap in r²SCAN is typically 20 to 30% too narrow, by our tests."], "caution": "Some of these results are doubtful; see the notes after them.", "values": {"host_band_gap_eV": 4.88, "stable_charges": [1, 0], "further_charges_may_be_stable": true, "transition_levels": [{"charges": "+1/0", "above_valence_band_eV": null, "below_conduction_band_eV": null}]}, "structure": {"cell": {"a": 2.988, "b": 4.219, "c": 5.968}, "sites": [["Mg", "1a", 0, 0, 0], ["Mg", "2t", 0.5, 0.5, 0.2501], ["Zn", "1c", 0, 0, 0.5], ["O", "1e", 0, 0.5, 0], ["O", "1g", 0, 0.5, 0.5], ["O", "2s", 0.5, 0, 0.2447]], "relaxed_in": "r²SCAN", "starting_structure": "a calculated one from the Alexandria database"}, "ground_state": {"method": "r²SCAN", "program": "our DFT code", "energy_above_hull_meV_per_atom": 23, "magnetic_order": "none"}, "notes_on_the_results": {"notes": ["Charges from +1 to −1 were calculated, in a supercell of 96 atoms whose images lie 10.3 Å apart. There, at one mean-value k-point, away from Γ, VASP relaxed 13 defect structures with PBEsol, and then, with r²SCAN, the best at each charge that the defect held. A relaxation stops, often at its first step in the second functional, once it is predicted to gain under 4 meV more in the first or 8 meV in the second, and that gain is counted. One that runs out of steps may have up to 50 meV left. The size correction (after Kumagai and Oba) uses a static permittivity of 11.9 to 13.0 by axis. Of three sites it is on the one that is lowest at a charge of +1, by 0.11 and 0.15 eV in PBEsol. Its other charges were started only there, and on another site its levels may differ.", "VASP then ran HSE06 on three of the defect's structures and on the perfect cell, with the atoms held. Those are the states that were stable in r²SCAN or might become so, and the hybrid hasn't tested any other charge. The valence-band top is the perfect cell's highest level, moved by r²SCAN's step from its k-point to the true top, and the gap of 4.9 eV is HSE06's by our DFT code.", "As the Fermi level rises through the gap, the defect's charge goes from +1 to 0. (+1/0) isn't settled: at a charge of 0, the search for a trapped electron found only one that has at most a quarter of its orbital on any one atom, and whose depth this method can't give. It isn't known whether the defect can turn negative.", "Counting from the valence-band top, the study from r²SCAN's energies, in the same gap, has (+1/0) not settled.", "At a charge of +1, it has 4 Mg at 2.09 to 2.20 Å and 2 Zn at 2.38 Å, where O had 4 Mg at 2.10 Å and 2 Zn at 2.13 Å.", "In HSE06 some of the charge is in a band at a charge of 0, so that state is left out.", "At a charge of −1 the extra electrons spread widely from each of the search's usual starting structures that settled in PBEsol, whose conduction band lies too low. So four distorted starting structures were relaxed again at a k-point where that band lies 1.02 eV higher. The lowest structure that kept those electrons localised was relaxed in r²SCAN at the usual k-point, and kept them there too.", "These further numbers aren't settled. A state at a charge of 0 isn't counted, since some of the charge is in a band. If it is counted, then by HSE06's own states, at +1, 0 and −1, (+1/0) lies 0.11 eV inside the conduction band. The energy of an electron in a wide orbital depends on the cell. At its one k-point, the perfect crystal's lowest empty level lies 0.56 eV above the conduction-band bottom, and the electron gains up to 0.14 eV by exchange with itself.", "HSE06 often makes so wide a gap too narrow, by a few tenths of an eV or, in the widest, by over 2 eV, so levels may lie further from one edge or both than is given, and one just inside the true gap may be missed.", "Another form of this crystal is 1 meV per atom lower, so this one may be unstable to a distortion that this supercell can't hold."], "on_the_method": {"known_error": "Twenty donors' levels were 0.13 eV from measured ones on average, but the eight deeper than 0.1 eV were 0.3 off and the worst 1.2."}}, "run_times": {"this_property": ["Our DFT code, r²SCAN single point (8 atoms, 120 k-points): 6 s on 4 vCPUs (AMD EPYC).", "Our DFT code, HSE06 single point with band energies (8 atoms, 108 k-points, bands at 4 k-points): 30 s on 16 vCPUs (AMD EPYC).", "Our DFT code, r²SCAN single point with band energies (8 atoms, 256 k-points, bands at 4 k-points): 6 s on 4 vCPUs (AMD EPYC).", "Our DFT code, r²SCAN DFPT Γ-point phonons, permittivity and Born charges with their ground state (8 atoms, 120 k-points, further k-points of its own for the field's response): 13 s on 16 vCPUs (AMD EPYC).", "pydefect, finite-size charge corrections, 18 runs: 2 to 3 s each on 4 vCPUs, summing to 42 s.", "Its runs, timed or not, include those on the perfect crystal, and the semilocal search for the defect's structures."]}}